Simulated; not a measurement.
{"formula": "Al2CO", "space_group": "P-4m2", "property": "electric field gradients and quadrupole couplings", "method": {"name": "r²SCAN", "program": "dft", "known_error": "In our tests on 74 crystals, 83 quadrupole couplings of various elements lay typically 10% from the measured ones, and within 25% four times in five, though small ones can be far off."}, "notes": ["The gradients are for atoms at rest. Vzz is the tensor's principal value of largest size. A coupling is the size of eQVzz/h, for the isotope's tabulated quadrupole moment Q (Stone, IAEA, INDC(NDS)-0833, 2021).", "The remaining notes are on the crystal's structure and ground state.", "The gap in r²SCAN is typically 20 to 30% too narrow, by our tests."], "structure": {"cell": {"a": 3.274, "c": 4.141}, "sites": [["Al", "2g", 0, 0.5, 0.2393], ["C", "1a", 0, 0, 0], ["O", "1c", 0.5, 0.5, 0.5]], "relaxed_in": "r²SCAN", "starting_structure": "a calculated one from the Open Quantum Materials Database"}, "values": {"sites": {"Al": {"Vzz_1e21_V_per_m2": -6.49, "asymmetry": 0.25, "Vzz_axis": "at right angles to c", "isotope": "27Al", "quadrupole_coupling_size_MHz": 23.0, "highest_NQR_line_MHz": 6.81}, "C": {"Vzz_1e21_V_per_m2": 1.11, "asymmetry": 0.0}, "O": {"Vzz_1e21_V_per_m2": -2.55, "asymmetry": 0.0, "isotope": "17O", "quadrupole_coupling_size_MHz": 1.58, "highest_NQR_line_MHz": 0.474}}}, "ground_state": {"method": "r²SCAN", "program": "dft", "energy_above_hull_meV_per_atom": 100, "magnetic_order": "none"}, "notes_on_the_results": {"notes": ["By Löwdin's projections, Al's p orbital along the axis of Vzz holds 0.58 electrons, and the two across it 0.40 each on average. These counts move charge from anions to cations, so they compare only between sites with like neighbours, and to about 0.03 electron. In our tests an imbalance of under 0.2 electron followed the gradient poorly.", "The remaining notes are on the crystal's structure and ground state.", "Another structure of this formula, one from the Materials Project in space group Pna2_1, lies 19 meV per atom below the crystal."]}, "run_times": {"this_property": ["r²SCAN single point with electric field gradients (4 atoms, 768 k-points): 4 s on 4 vCPUs (AMD EPYC).", "r²SCAN single point (4 atoms, 768 k-points): 4 s on 4 vCPUs (AMD EPYC).", "Together these used 32 vCPU-seconds."]}}